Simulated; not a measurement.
{"series": "Ions by the loss of Cp from MCp(OMe), in the gas", "what_changes": "the central atom, M", "about": "These values are gathered from the members' own records, and the series may have further members that aren't given here. A pair of members is compared in the methods that have both. The methods disagree on it if two put it in opposite orders, each by more than any stated margin, and it's otherwise too close to tell if one is within that margin. Signs are counted likewise. A percentage is null where the mean size is within the margin. Agreement between methods doesn't show that they're right.", "quantities": [{"quantity": "the threshold at 0 K of dissociative attachment, with the electron on what is lost, in eV", "methods_and_checks": ["A threshold is the least energy that an electron has to bring for the parts at rest, with no barrier or resonance calculated, and a negative one means that the step gives out energy. Single points in PySCF, in a triple-zeta basis with diffuse functions (quadruple zeta for CCSD(T)), on ωB97X-D3(BJ) structures, with a shared spin–orbit shift and, unless the value is vertical, zero-point energy. A member may never have been made. Each ion has the lowest form that any start reached. Other isomers weren't searched for, and may lie lower. Thresholds of attachment aren't checked against measurements."], "members": [{"member": "e⁻ + TiCp(OMe) → Ti(OMe) + Cp⁻", "note": "The methods disagree on the spin of Ti(OMe): the doublet is lower in ωB97M-V, by up to 0.06 eV. The relaxed Ti(OMe) is taken as the quartet in every method.", "ωB97M-V": 2.79, "PBE0-D3(BJ)": 2.77, "r²SCAN-D4": 2.77, "B2GP-PLYP-D3(BJ)": 2.9, "CCSD(T)": 3.09}, {"member": "e⁻ + HfCp(OMe) → Hf(OMe) + Cp⁻", "note": "In ωB97M-V, HfCp(OMe) is a mixture of spins (⟨S²⟩ is 0.26, against 0.00 for a pure singlet), and no energy is corrected for that.", "ωB97M-V": 2.53, "PBE0-D3(BJ)": 2.56, "r²SCAN-D4": 2.6, "B2GP-PLYP-D3(BJ)": 2.56, "CCSD(T)": 2.47}, {"member": "e⁻ + MoCp(OMe) → Mo(OMe) + Cp⁻", "ωB97M-V": 2.42, "PBE0-D3(BJ)": 2.33, "r²SCAN-D4": 2.18, "B2GP-PLYP-D3(BJ)": 2.64, "CCSD(T)": 2.57}], "agreement": {"margin": 0.05, "all methods": {"on_each_member's_sign": {"agree": 3, "disagree": 0}, "on_each_pair's_order": {"agree": 2, "disagree": 1}}, "PBE0-D3(BJ) against ωB97M-V": {"on_each_member's_sign": {"agree": 3, "disagree": 0}, "on_each_pair's_order": {"agree": 3, "disagree": 0}, "mean_difference": -0.0267, "mean_absolute_difference_as_percent_of_the_mean_size": 1.8, "mean_absolute_difference_in_changes_between_members_as_percent_of_their_mean_size": 32.4}, "r²SCAN-D4 against ωB97M-V": {"on_each_member's_sign": {"agree": 3, "disagree": 0}, "on_each_pair's_order": {"agree": 3, "disagree": 0}, "mean_difference": -0.0633, "mean_absolute_difference_as_percent_of_the_mean_size": 4.3, "mean_absolute_difference_in_changes_between_members_as_percent_of_their_mean_size": 83.8}, "B2GP-PLYP-D3(BJ) against ωB97M-V": {"on_each_member's_sign": {"agree": 3, "disagree": 0}, "on_each_pair's_order": {"agree": 2, "disagree": 1}, "mean_difference": 0.12, "mean_absolute_difference_as_percent_of_the_mean_size": 4.7, "mean_absolute_difference_in_changes_between_members_as_percent_of_their_mean_size": 51.4}, "CCSD(T) against ωB97M-V": {"on_each_member's_sign": {"agree": 3, "disagree": 0}, "on_each_pair's_order": {"agree": 2, "disagree": 1}, "mean_difference": 0.13, "mean_absolute_difference_as_percent_of_the_mean_size": 6.6, "mean_absolute_difference_in_changes_between_members_as_percent_of_their_mean_size": 97.3}}}, {"quantity": "the threshold at 0 K of dissociative ionisation, in eV", "methods_and_checks": ["A threshold is the least energy that an electron has to bring for the parts at rest, with no barrier or resonance calculated, and a negative one means that the step gives out energy. Single points in PySCF, in a triple-zeta basis with diffuse functions (quadruple zeta for CCSD(T)), on ωB97X-D3(BJ) structures, with a shared spin–orbit shift and, unless the value is vertical, zero-point energy. A member may never have been made. Each ion has the lowest form that any start reached. Other isomers weren't searched for, and may lie lower. The check that follows covers only the members that are marked as within it. On 16 measured thresholds of dissociative ionisation (of halomethanes, three hydrides and three carbonyls), ωB97M-V is off by a mean of 0.25 eV (2.1%), which passes the limit of 3% that was set beforehand, as do its trends."], "members": [{"member": "e⁻ + TiCp(OMe) → Ti(OMe)⁺ + Cp + 2 e⁻", "ωB97M-V": 10.62, "PBE0-D3(BJ)": 10.61, "r²SCAN-D4": 10.5, "B2GP-PLYP-D3(BJ)": 10.71, "CCSD(T)": 10.9}, {"member": "e⁻ + HfCp(OMe) → Hf(OMe)⁺ + Cp + 2 e⁻", "note": "In ωB97M-V, HfCp(OMe) is a mixture of spins (⟨S²⟩ is 0.26, against 0.00 for a pure singlet), and no energy is corrected for that. In the reference determinant of CCSD(T), Hf(OMe)⁺ is a mixture of spins (⟨S²⟩ is 0.44, against 0.00 for a pure singlet), which makes CCSD(T) less sure.", "ωB97M-V": 10.42, "PBE0-D3(BJ)": 10.43, "r²SCAN-D4": 10.39, "B2GP-PLYP-D3(BJ)": 10.43, "CCSD(T)": 10.43}, {"member": "e⁻ + MoCp(OMe) → Mo(OMe)⁺ + Cp + 2 e⁻", "ωB97M-V": 11.31, "PBE0-D3(BJ)": 11.24, "r²SCAN-D4": 11.05, "B2GP-PLYP-D3(BJ)": 11.51, "CCSD(T)": 11.49}], "agreement": {"margin": 0.05, "all methods": {"on_each_member's_sign": {"agree": 3, "disagree": 0}, "on_each_pair's_order": {"agree": 3, "disagree": 0}}, "PBE0-D3(BJ) against ωB97M-V": {"on_each_member's_sign": {"agree": 3, "disagree": 0}, "on_each_pair's_order": {"agree": 3, "disagree": 0}, "mean_difference": -0.0233, "mean_absolute_difference_as_percent_of_the_mean_size": 0.3, "mean_absolute_difference_in_changes_between_members_as_percent_of_their_mean_size": 9.0}, "r²SCAN-D4 against ωB97M-V": {"on_each_member's_sign": {"agree": 3, "disagree": 0}, "on_each_pair's_order": {"agree": 3, "disagree": 0}, "mean_difference": -0.137, "mean_absolute_difference_as_percent_of_the_mean_size": 1.3, "mean_absolute_difference_in_changes_between_members_as_percent_of_their_mean_size": 25.8}, "B2GP-PLYP-D3(BJ) against ωB97M-V": {"on_each_member's_sign": {"agree": 3, "disagree": 0}, "on_each_pair's_order": {"agree": 3, "disagree": 0}, "mean_difference": 0.1, "mean_absolute_difference_as_percent_of_the_mean_size": 0.9, "mean_absolute_difference_in_changes_between_members_as_percent_of_their_mean_size": 21.3}, "CCSD(T) against ωB97M-V": {"on_each_member's_sign": {"agree": 3, "disagree": 0}, "on_each_pair's_order": {"agree": 3, "disagree": 0}, "mean_difference": 0.157, "mean_absolute_difference_as_percent_of_the_mean_size": 1.5, "mean_absolute_difference_in_changes_between_members_as_percent_of_their_mean_size": 30.3}}}, {"quantity": "the threshold at 0 K of dissociative attachment, with the electron on what remains, in eV", "methods_and_checks": ["A threshold is the least energy that an electron has to bring for the parts at rest, with no barrier or resonance calculated, and a negative one means that the step gives out energy. Single points in PySCF, in a triple-zeta basis with diffuse functions (quadruple zeta for CCSD(T)), on ωB97X-D3(BJ) structures, with a shared spin–orbit shift and, unless the value is vertical, zero-point energy. A member may never have been made. Each ion has the lowest form that any start reached. Other isomers weren't searched for, and may lie lower. Thresholds of attachment aren't checked against measurements."], "members": [{"member": "e⁻ + TiCp(OMe) → Ti(OMe)⁻ + Cp", "ωB97M-V": 3.8, "PBE0-D3(BJ)": 3.89, "r²SCAN-D4": 3.9, "B2GP-PLYP-D3(BJ)": 4.03, "CCSD(T)": 4.02}, {"member": "e⁻ + MoCp(OMe) → Mo(OMe)⁻ + Cp", "ωB97M-V": 3.47, "PBE0-D3(BJ)": 3.56, "r²SCAN-D4": 3.4, "B2GP-PLYP-D3(BJ)": 3.85, "CCSD(T)": 3.59}], "agreement": {"margin": 0.05, "all methods": {"on_each_member's_sign": {"agree": 2, "disagree": 0}, "on_each_pair's_order": {"agree": 1, "disagree": 0}}, "PBE0-D3(BJ) against ωB97M-V": {"on_each_member's_sign": {"agree": 2, "disagree": 0}, "on_each_pair's_order": {"agree": 1, "disagree": 0}, "mean_difference": 0.09, "mean_absolute_difference_as_percent_of_the_mean_size": 2.5, "mean_absolute_difference_in_changes_between_members_as_percent_of_their_mean_size": 0.0}, "r²SCAN-D4 against ωB97M-V": {"on_each_member's_sign": {"agree": 2, "disagree": 0}, "on_each_pair's_order": {"agree": 1, "disagree": 0}, "mean_difference": 0.015, "mean_absolute_difference_as_percent_of_the_mean_size": 2.3, "mean_absolute_difference_in_changes_between_members_as_percent_of_their_mean_size": 51.5}, "B2GP-PLYP-D3(BJ) against ωB97M-V": {"on_each_member's_sign": {"agree": 2, "disagree": 0}, "on_each_pair's_order": {"agree": 1, "disagree": 0}, "mean_difference": 0.305, "mean_absolute_difference_as_percent_of_the_mean_size": 8.4, "mean_absolute_difference_in_changes_between_members_as_percent_of_their_mean_size": 45.5}, "CCSD(T) against ωB97M-V": {"on_each_member's_sign": {"agree": 2, "disagree": 0}, "on_each_pair's_order": {"agree": 1, "disagree": 0}, "mean_difference": 0.17, "mean_absolute_difference_as_percent_of_the_mean_size": 4.7, "mean_absolute_difference_in_changes_between_members_as_percent_of_their_mean_size": 30.3}}}]}